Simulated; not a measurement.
{"formula": "Sm5Ge3C", "space_group": "P6_3/mcm", "property": "electron–phonon coupling and superconductivity", "method": {"name": "An attempt at harmonic phonons and their coupling to the electrons by linear response in r²SCAN, without spin–orbit coupling", "program": "our DFT code", "known_error": "In our tests, several metals that have been made had an imaginary phonon in PBEsol, and of the 48 that didn't, three had one in r²SCAN."}, "notes": ["The remaining notes are on the crystal's structure and ground state.", "Sm is calculated as trivalent, with its 4f electrons held in the core, so their moment and levels are left out. Its PAW file is pslibrary's, regenerated with an added f projector that was set by agreement with VASP."], "structure": {"cell": {"a": 8.674, "c": 6.694}, "sites": [["Sm", "4d", "1/3", "2/3", 0], ["Sm", "6g", 0.2213, 0, 0.25], ["Ge", "6g", 0.5887, 0, 0.25], ["C", "2b", 0, 0, 0]], "relaxed_in": "r²SCAN", "starting_structure": "a calculated one from the Materials Project"}, "values": {"electron_phonon_coupling_lambda": null, "superconducting_temperature_without_4f_moments_K": null}, "ground_state": {"method": "r²SCAN", "program": "our DFT code", "energy_above_hull_meV_per_atom": 63, "magnetic_order_without_4f_moments": "none"}, "notes_on_the_results": {"notes": ["No value is given. In r²SCAN it has an imaginary harmonic phonon, of 4.2i meV at q = (0.5, 0, 0) in the reciprocal axes of the cell that is given. The crystal may distort, or be held by its atoms' own motion, or the functional may be wrong. A mode this small can also come from too few k-points. In that phonon, Sm has 50% of the atoms' mean square displacement and Ge 50%. That displacement is 59% along c and 41% in the plane of a and b. Of the mean square motion between Sm and its nearest neighbours (Ge, Sm and C), 1% is along the bonds and the rest across them."]}, "run_times": {"this_property": ["Our DFT code, r²SCAN single point (18 atoms, 36 k-points): 14 s on 4 vCPUs (Intel Xeon).", "Our DFT code, r²SCAN single point (18 atoms, 288 k-points): 15 s on 16 vCPUs (Intel Xeon).", "Our DFT code, r²SCAN relaxation (18 atoms, 150 k-points, 2 steps): 26 s on 16 vCPUs (Intel Xeon).", "Our DFT code, r²SCAN DFPT electron–phonon coupling with its ground state, Boltzmann resistivity and Eliashberg equations, stopped early after an imaginary phonon (18 atoms, 4×4×4 k-mesh, 2×2×2 q-mesh): 5.4 min on 60 vCPUs (Intel Xeon).", "Together these used 5.6 vCPU-hours."]}}